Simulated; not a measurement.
{"material": "amorphous Al₀.₉Nd₀.₁O₁.₀₉N₀.₂₇ on SiGe", "family": "amorphous insulators on silicon, germanium and other cubic channels", "design": {"channel": "SiGe", "host": "Al", "guest": "Nd", "share": 0.1, "nitrogen": 0.2}, "what": "one periodic stack of amorphous Al₀.₉Nd₀.₁O₁.₀₉N₀.₂₇ and SiGe(001), with two interfaces", "formula": "Al55Nd6Ge44N19O79Si44", "method": "A stack is periodic, with two abrupt interfaces on SiGe(001), and has no native oxide, interlayer, hydrogen or fixed charge. The insulator has just enough extra anions to take the electrons of the faces' cut bonds. The channel is an unstrained, ordered cell of eight atoms, and not a random alloy. The insulator was melted and quenched between the faces by the learned potential PET-MAD, with every mass set to 25 u, under restraints that keep the channel whole, its back bonds free of anions, the anions apart and the film unpolarised. Then r²SCAN relaxed it for up to about eight steps at one k-point, with the channel's inner planes held, and lined up the two sides by the potentials at their atoms. The insulator's edges are medians over 6 cells of the glass alone, which PET-MAD quenched and r²SCAN relaxed. They are from PBE0 with 1/ε∞ of exact exchange, in one snapshot of PET-MAD's zero-point and 300 K vibrations. The channel's edges are HSE06's at r²SCAN's lattice, with the valence edge raised as spin–orbit coupling raises r²SCAN's. The code is our DFT code, but for the channel's lattice and spin–orbit shift and the glass's ε∞, which are VASP's.", "check_against_measurements": {"summary": "This method failed its check, against internal photoemission from one group on 12 channels and photoemission from seven groups on silicon. Between channels, a change in the insulator's conduction edge over the channel's valence edge was 0.68 eV off (root mean square), where 0.5 was allowed and predicting no change gives 0.70. A change of insulator was 0.69 eV off for electrons, against 0.64, and 0.87 for holes, against 0.92. Without silica, both were about twice as far off as predicting no change. Against internal photoemission, the conduction edges of insulators other than silica lay 0.5 eV too low on silicon, on average, and 0.5 eV too high on germanium. Barriers for holes were 0.7 eV too high on average, and Al₂O₃'s and HfO₂'s on silicon 0.9 to 2.3 eV too high. Nine of the alloy channels weren't compared, SiGe among them. The channel's gap, which the barrier for electrons subtracts, is unchecked, as are the density, the permittivity and the bonds.", "properties": {}}, "known_limit": "Where our DFT code holds a lanthanide's 4f shell in the core, it uses pslibrary's PAW files with an added f projector. That projector was set by agreement with VASP, so a repeat in VASP isn't wholly independent.", "caveats": ["The potential feels no long-range field, and it sets where the ions near the interface end up, and so the interface's dipole. Melting eight pairs again in r²SCAN moved their mean barriers by up to 0.7 eV, and the standard errors leave that out.", "A stack has a gap if r²SCAN gives it over 0.3 eV at its one k-point. The others are averaged in, and the mean is unsound if they are the majority.", "The learned potential treated Nd as La. DFT has Nd with its 4f shell in the core, so the edges leave out any 4f levels.", "By our own rule, a cell is partly crystallised if its cations' strongest Bragg peak is over half a perfect crystal's. Glassy ones have 0.15 to 0.4 of it, and some lie between.", "The hybrid's gaps of these glasses can miss those of real films by about 2 eV either way. Silica's is 9.9 eV against a measured 8.9 (Afanas'ev and Stesmans, 2000)."], "this_stack": {"electron_barrier_ev": 2.176, "hole_barrier_ev": 2.684, "r2scan_gap_at_one_k_point_ev": 0.27}, "mean_of_all_stacks": {"electron_barrier_ev": 2.13, "hole_barrier_ev": 2.737, "percent_with_a_gap": 70.0}, "partly_crystallised": false, "strongest_bragg_peak_of_the_cations": 0.252, "mean_atom_of_the_channel_faces": {"bonds_to_insulator_anions": 1.875, "bonds_to_insulator_cations": 0.125, "bonds_along_the_face": 0.0, "share_with_under_four_bonds": 0.125}, "largest_force_left_ev_angstrom": 0.097, "quench_ps": 13.8, "structure_from_learned_potential": {"lattice_angstrom": [[11.106, 0.0, 0.0], [0.0, 11.106, 0.0], [0.0, 0.0, 32.103]], "sites_fractional": [["Si", 0.9863, 0.9698, 0.4388], ["Ge", 0.2933, 0.3245, 0.4343], ["Si", 0.9999, 0.4842, 0.4246], ["Ge", 0.2795, 0.7782, 0.4125], ["Si", 0.4861, 0.9688, 0.4329], ["Ge", 0.7983, 0.2734, 0.4331], ["Si", 0.5544, 0.5467, 0.4417], ["Ge", 0.7644, 0.7663, 0.426], ["Si", 0.1333, 0.3688, 0.3851], ["Ge", 0.3819, 0.1367, 0.3977], ["Si", 0.1075, 0.8758, 0.386], ["Ge", 0.3997, 0.6134, 0.39], ["Si", 0.6313, 0.383, 0.3953], ["Ge", 0.8994, 0.122, 0.3902], ["Si", 0.6188, 0.8753, 0.3849], ["Ge", 0.885, 0.626, 0.3855], ["Si", 0.0079, 0.2493, 0.3441], ["Ge", 0.2504, 0.0106, 0.3494], ["Si", 0.0026, 0.7477, 0.3427], ["Ge", 0.2526, 0.503, 0.3456], ["Si", 0.5078, 0.2533, 0.3501], ["Ge", 0.7517, 0.008, 0.3473], ["Si", 0.5049, 0.7486, 0.3434], ["Ge", 0.7463, 0.5017, 0.3467], ["Si", 0.1223, 0.125, 0.3027], ["Ge", 0.3778, 0.375, 0.3027], ["Si", 0.1223, 0.625, 0.3027], ["Ge", 0.3778, 0.875, 0.3027], ["Si", 0.6223, 0.125, 0.3027], ["Ge", 0.8778, 0.375, 0.3027], ["Si", 0.6223, 0.625, 0.3027], ["Ge", 0.8778, 0.875, 0.3027], ["Si", 0.0027, 0.0, 0.2595], ["Ge", 0.2472, 0.25, 0.2595], ["Si", 0.0027, 0.5, 0.2595], ["Ge", 0.2472, 0.75, 0.2595], ["Si", 0.5027, 0.0, 0.2595], ["Ge", 0.7472, 0.25, 0.2595], ["Si", 0.5027, 0.5, 0.2595], ["Ge", 0.7472, 0.75, 0.2595], ["Si", 0.1223, 0.375, 0.2162], ["Ge", 0.3778, 0.125, 0.2162], ["Si", 0.1223, 0.875, 0.2162], ["Ge", 0.3778, 0.625, 0.2162], ["Si", 0.6223, 0.375, 0.2162], ["Ge", 0.8778, 0.125, 0.2162], ["Si", 0.6223, 0.875, 0.2162], ["Ge", 0.8778, 0.625, 0.2162], ["Si", 0.0027, 0.25, 0.173], ["Ge", 0.2472, 0.0, 0.173], ["Si", 0.0027, 0.75, 0.173], ["Ge", 0.2472, 0.5, 0.173], ["Si", 0.5027, 0.25, 0.173], ["Ge", 0.7472, 0.0, 0.173], ["Si", 0.5027, 0.75, 0.173], ["Ge", 0.7472, 0.5, 0.173], ["Si", 0.1223, 0.125, 0.1297], ["Ge", 0.3778, 0.375, 0.1297], ["Si", 0.1223, 0.625, 0.1297], ["Ge", 0.3778, 0.875, 0.1297], ["Si", 0.6223, 0.125, 0.1297], ["Ge", 0.8778, 0.375, 0.1297], ["Si", 0.6223, 0.625, 0.1297], ["Ge", 0.8778, 0.875, 0.1297], ["Si", 0.0028, 0.9942, 0.0841], ["Ge", 0.2393, 0.2579, 0.0871], ["Si", 0.9997, 0.5023, 0.0836], ["Ge", 0.2496, 0.7488, 0.0856], ["Si", 0.4953, 0.0057, 0.0868], ["Ge", 0.7527, 0.2487, 0.0856], ["Si", 0.5069, 0.4949, 0.0867], ["Ge", 0.7474, 0.7544, 0.0833], ["Si", 0.1139, 0.37, 0.0395], ["Ge", 0.3699, 0.1371, 0.0463], ["Si", 0.1293, 0.8726, 0.0398], ["Ge", 0.3765, 0.6136, 0.0443], ["Si", 0.639, 0.3845, 0.0427], ["Ge", 0.8761, 0.1203, 0.04], ["Si", 0.6061, 0.8793, 0.0421], ["Ge", 0.8863, 0.635, 0.0378], ["Si", 0.02, 0.2189, 0.9964], ["Ge", 0.2418, 0.0205, 0.9977], ["Si", 0.0313, 0.7371, 0.9928], ["Ge", 0.2334, 0.5091, 0.9952], ["Si", 0.5001, 0.2668, 0.0077], ["Ge", 0.7031, 0.0304, 0.9972], ["Si", 0.515, 0.7215, 0.0034], ["Ge", 0.7336, 0.5391, 0.993], ["Nd", 0.2498, 0.1658, 0.7659], ["O", 0.2352, 0.5206, 0.7446], ["Al", 0.3381, 0.8312, 0.928], ["Al", 0.4261, 0.1892, 0.8703], ["O", 0.5646, 0.1481, 0.9803], ["O", 0.8192, 0.3335, 0.6866], ["O", 0.0054, 0.5391, 0.7221], ["O", 0.1125, 0.1443, 0.6119], ["Al", 0.0827, 0.5345, 0.5871], ["O", 0.7691, 0.4897, 0.754], ["O", 0.0279, 0.4929, 0.6367], ["O", 0.6458, 0.4412, 0.8383], ["N", 0.4134, 0.6725, 0.5652], ["Nd", 0.6829, 0.2817, 0.568], ["Al", 0.3298, 0.6457, 0.6173], ["O", 0.5712, 0.8863, 0.5726], ["Al", 0.2473, 0.3418, 0.5375], ["Al", 0.4039, 0.5294, 0.5328], ["O", 0.7894, 0.0905, 0.865], ["Al", 0.1527, 0.0596, 0.8407], ["N", 0.6235, 0.6489, 0.9761], ["O", 0.6644, 0.6448, 0.888], ["Al", 0.6761, 0.5586, 0.5055], ["Al", 0.0247, 0.264, 0.5853], ["Al", 0.7877, 0.7323, 0.6403], ["O", 0.5874, 0.4284, 0.6145], ["Nd", 0.8519, 0.1082, 0.7541], ["O", 0.2001, 0.2929, 0.4827], ["Al", 0.9207, 0.4045, 0.5106], ["O", 0.5798, 0.197, 0.8327], ["N", 0.7967, 0.5719, 0.6647], ["Nd", 0.1702, 0.4265, 0.6843], ["N", 0.8462, 0.9062, 0.4506], ["O", 0.6447, 0.756, 0.8015], ["Al", 0.8974, 0.9691, 0.8535], ["Al", 0.4855, 0.4256, 0.8278], ["O", 0.1951, 0.7805, 0.9148], ["Al", 0.3604, 0.6713, 0.8464], ["O", 0.1522, 0.9007, 0.5707], ["O", 0.4499, 0.0956, 0.7677], ["Al", 0.0246, 0.813, 0.9022], ["O", 0.6525, 0.8866, 0.8639], ["Al", 0.1169, 0.1001, 0.6664], ["O", 0.0515, 0.966, 0.8719], ["O", 0.9796, 0.8148, 0.955], ["O", 0.5619, 0.1072, 0.5542], ["N", 0.7866, 0.8772, 0.6655], ["O", 0.7671, 0.4358, 0.5225], ["N", 0.351, 0.8932, 0.4437], ["Al", 0.9972, 0.6175, 0.8371], ["O", 0.0302, 0.6521, 0.8887], ["Al", 0.7297, 0.2414, 0.8512], ["O", 0.8323, 0.7313, 0.7435], ["O", 0.3156, 0.0969, 0.8461], ["N", 0.9903, 0.5525, 0.5347], ["Al", 0.5382, 0.6616, 0.9229], ["O", 0.2645, 0.4894, 0.9391], ["N", 0.8806, 0.3058, 0.609], ["O", 0.0374, 0.4796, 0.8086], ["O", 0.216, 0.161, 0.5415], ["Al", 0.8551, 0.5872, 0.7202], ["Al", 0.3952, 0.3883, 0.9251], ["O", 0.5796, 0.4687, 0.6998], ["O", 0.3469, 0.5007, 0.6407], ["Al", 0.1079, 0.1685, 0.5002], ["Al", 0.0659, 0.8019, 0.607], ["Al", 0.0964, 0.5681, 0.7662], ["N", 0.0977, 0.0185, 0.4739], ["N", 0.9132, 0.3863, 0.453], ["Al", 0.9458, 0.8263, 0.769], ["Al", 0.2344, 0.8657, 0.681], ["N", 0.6073, 0.6983, 0.6316], ["O", 0.56, 0.7494, 0.7168], ["O", 0.8369, 0.6083, 0.8301], ["Al", 0.6762, 0.98, 0.6892], ["O", 0.733, 0.3222, 0.8981], ["Al", 0.2078, 0.0489, 0.5811], ["Al", 0.7399, 0.017, 0.4827], ["O", 0.7065, 0.6631, 0.5465], ["O", 0.8742, 0.823, 0.8737], ["O", 0.7579, 0.1775, 0.4754], ["Al", 0.4338, 0.377, 0.6189], ["Al", 0.8687, 0.6578, 0.5559], ["Al", 0.826, 0.185, 0.6515], ["O", 0.3814, 0.2223, 0.9236], ["Nd", 0.4323, 0.5915, 0.747], ["O", 0.938, 0.2797, 0.9615], ["N", 0.0843, 0.1959, 0.8152], ["O", 0.2507, 0.8004, 0.7291], ["O", 0.5248, 0.9664, 0.6655], ["Al", 0.8817, 0.4337, 0.6474], ["O", 0.358, 0.0289, 0.5997], ["Al", 0.6982, 0.3774, 0.7213], ["Al", 0.2637, 0.7796, 0.5533], ["O", 0.3409, 0.7805, 0.8066], ["Al", 0.1749, 0.6137, 0.9111], ["N", 0.0887, 0.8908, 0.6545], ["O", 0.5154, 0.4987, 0.9148], ["Al", 0.6321, 0.5404, 0.6534], ["Al", 0.9399, 0.9299, 0.6774], ["Al", 0.1294, 0.6031, 0.502], ["Al", 0.2323, 0.9136, 0.4861], ["Al", 0.6833, 0.7942, 0.7509], ["Nd", 0.4969, 0.9321, 0.8171], ["Al", 0.6756, 0.0082, 0.8962], ["O", 0.9786, 0.3845, 0.8835], ["O", 0.1487, 0.227, 0.6998], ["O", 0.4504, 0.5738, 0.8166], ["N", 0.6786, 0.6395, 0.4534], ["O", 0.6724, 0.2564, 0.7543], ["Al", 0.4484, 0.0932, 0.944], ["Al", 0.6687, 0.4804, 0.8964], ["Al", 0.4555, 0.9918, 0.5574], ["O", 0.1236, 0.1267, 0.9798], ["Al", 0.7794, 0.4712, 0.8088], ["O", 0.3917, 0.383, 0.5623], ["Al", 0.6845, 0.0073, 0.5737], ["O", 0.4304, 0.3672, 0.9806], ["Al", 0.7341, 0.745, 0.8519], ["O", 0.2506, 0.5061, 0.517], ["O", 0.734, 0.1225, 0.6913], ["O", 0.1392, 0.3797, 0.5775], ["Al", 0.4066, 0.0795, 0.6504], ["N", 0.0647, 0.7208, 0.7907], ["O", 0.1928, 0.7543, 0.5022], ["N", 0.9119, 0.74, 0.5995], ["O", 0.7792, 0.9859, 0.5329], ["O", 0.0866, 0.573, 0.4514], ["N", 0.3385, 0.9774, 0.9537], ["O", 0.8405, 0.3172, 0.8173], ["O", 0.4182, 0.2363, 0.643], ["O", 0.4076, 0.3499, 0.8662], ["O", 0.7851, 0.4894, 0.9415], ["O", 0.12, 0.6252, 0.9739], ["O", 0.3569, 0.7722, 0.6531], ["N", 0.1784, 0.6728, 0.5927], ["Al", 0.5387, 0.2208, 0.7788], ["O", 0.2439, 0.5863, 0.8634], ["O", 0.9913, 0.2587, 0.528], ["O", 0.954, 0.0959, 0.6712], ["Al", 0.5154, 0.8, 0.6663], ["O", 0.5833, 0.9894, 0.4696], ["O", 0.4331, 0.7563, 0.887], ["Al", 0.2049, 0.8216, 0.7809], ["O", 0.2728, 0.0295, 0.6782], ["O", 0.7277, 0.9893, 0.946], ["Al", 0.5722, 0.7269, 0.5768], ["O", 0.3404, 0.9185, 0.5283], ["O", 0.7385, 0.1126, 0.6096], ["O", 0.4516, 0.3544, 0.7793], ["O", 0.8809, 0.9405, 0.8008], ["Al", 0.8757, 0.3641, 0.9225], ["O", 0.9725, 0.9361, 0.7307], ["O", 0.1831, 0.9742, 0.7931], ["O", 0.4314, 0.742, 0.9609], ["N", 0.5193, 0.5118, 0.4924], ["O", 0.526, 0.0673, 0.8959], ["Al", 0.0058, 0.3309, 0.8337], ["O", 0.6795, 0.9518, 0.7445]]}, "structure_after_r2scan": {"lattice_angstrom": [[11.106, 0.0, 0.0], [0.0, 11.106, 0.0], [0.0, 0.0, 32.103]], "sites_fractional": [["Si", 0.9814, 0.9647, 0.4417], ["Ge", 0.2915, 0.3221, 0.4379], ["Si", 0.9949, 0.4786, 0.4274], ["Ge", 0.2787, 0.779, 0.4141], ["Si", 0.4833, 0.9641, 0.436], ["Ge", 0.7926, 0.2686, 0.4364], ["Si", 0.5501, 0.5433, 0.4451], ["Ge", 0.7594, 0.7606, 0.4302], ["Si", 0.1313, 0.3638, 0.3867], ["Ge", 0.3768, 0.1322, 0.3973], ["Si", 0.1039, 0.8736, 0.3879], ["Ge", 0.3973, 0.6105, 0.3924], ["Si", 0.6274, 0.3802, 0.3976], ["Ge", 0.8953, 0.1191, 0.3923], ["Si", 0.6177, 0.8709, 0.3866], ["Ge", 0.881, 0.6232, 0.3871], ["Si", 0.0041, 0.247, 0.3456], ["Ge", 0.2488, 0.0072, 0.3499], ["Si", 0.0, 0.7453, 0.3439], ["Ge", 0.2496, 0.4999, 0.3468], ["Si", 0.5048, 0.2514, 0.3508], ["Ge", 0.7491, 0.0046, 0.3483], ["Si", 0.502, 0.7463, 0.3451], ["Ge", 0.7428, 0.4983, 0.348], ["Si", 0.1223, 0.125, 0.3027], ["Ge", 0.3778, 0.375, 0.3027], ["Si", 0.1223, 0.625, 0.3027], ["Ge", 0.3778, 0.875, 0.3027], ["Si", 0.6223, 0.125, 0.3027], ["Ge", 0.8778, 0.375, 0.3027], ["Si", 0.6223, 0.625, 0.3027], ["Ge", 0.8778, 0.875, 0.3027], ["Si", 0.0027, 0.0, 0.2595], ["Ge", 0.2472, 0.25, 0.2595], ["Si", 0.0027, 0.5, 0.2595], ["Ge", 0.2472, 0.75, 0.2595], ["Si", 0.5027, 0.0, 0.2595], ["Ge", 0.7472, 0.25, 0.2595], ["Si", 0.5027, 0.5, 0.2595], ["Ge", 0.7472, 0.75, 0.2595], ["Si", 0.1223, 0.375, 0.2162], ["Ge", 0.3778, 0.125, 0.2162], ["Si", 0.1223, 0.875, 0.2162], ["Ge", 0.3778, 0.625, 0.2162], ["Si", 0.6223, 0.375, 0.2162], ["Ge", 0.8778, 0.125, 0.2162], ["Si", 0.6223, 0.875, 0.2162], ["Ge", 0.8778, 0.625, 0.2162], ["Si", 0.0027, 0.25, 0.173], ["Ge", 0.2472, 0.0, 0.173], ["Si", 0.0027, 0.75, 0.173], ["Ge", 0.2472, 0.5, 0.173], ["Si", 0.5027, 0.25, 0.173], ["Ge", 0.7472, 0.0, 0.173], ["Si", 0.5027, 0.75, 0.173], ["Ge", 0.7472, 0.5, 0.173], ["Si", 0.1223, 0.125, 0.1297], ["Ge", 0.3778, 0.375, 0.1297], ["Si", 0.1223, 0.625, 0.1297], ["Ge", 0.3778, 0.875, 0.1297], ["Si", 0.6223, 0.125, 0.1297], ["Ge", 0.8778, 0.375, 0.1297], ["Si", 0.6223, 0.625, 0.1297], ["Ge", 0.8778, 0.875, 0.1297], ["Si", 0.9997, 0.9962, 0.0849], ["Ge", 0.2381, 0.2595, 0.0881], ["Si", 0.9978, 0.5039, 0.0844], ["Ge", 0.2479, 0.7503, 0.0865], ["Si", 0.4939, 0.0069, 0.0875], ["Ge", 0.7512, 0.2503, 0.0863], ["Si", 0.5047, 0.496, 0.0873], ["Ge", 0.7457, 0.7556, 0.0841], ["Si", 0.1126, 0.3718, 0.0407], ["Ge", 0.3688, 0.1383, 0.0473], ["Si", 0.1276, 0.8752, 0.0414], ["Ge", 0.3736, 0.6149, 0.0453], ["Si", 0.637, 0.385, 0.0435], ["Ge", 0.8721, 0.1213, 0.0409], ["Si", 0.6044, 0.8805, 0.0431], ["Ge", 0.8831, 0.6363, 0.0388], ["Si", 0.0177, 0.2211, 0.999], ["Ge", 0.2404, 0.0211, 0.0001], ["Si", 0.0291, 0.7401, 0.9957], ["Ge", 0.2299, 0.5117, 0.9972], ["Si", 0.4973, 0.269, 0.0092], ["Ge", 0.6994, 0.0309, 0.9986], ["Si", 0.5134, 0.7227, 0.0056], ["Ge", 0.7319, 0.5376, 0.9951], ["Nd", 0.2339, 0.1456, 0.7655], ["O", 0.2316, 0.5131, 0.745], ["Al", 0.3361, 0.8311, 0.9298], ["Al", 0.4205, 0.1885, 0.8714], ["O", 0.5603, 0.1484, 0.9826], ["O", 0.8161, 0.3244, 0.6894], ["O", 0.0009, 0.5329, 0.7244], ["O", 0.1021, 0.1347, 0.6141], ["Al", 0.0765, 0.5259, 0.5899], ["O", 0.7629, 0.4839, 0.7561], ["O", 0.021, 0.4829, 0.6396], ["O", 0.6429, 0.4434, 0.8413], ["N", 0.4037, 0.6646, 0.569], ["Nd", 0.6771, 0.2734, 0.5705], ["Al", 0.32, 0.6355, 0.6207], ["O", 0.5628, 0.8799, 0.5763], ["Al", 0.2388, 0.3343, 0.5402], ["Al", 0.3955, 0.5227, 0.5355], ["O", 0.7847, 0.09, 0.8672], ["Al", 0.1474, 0.0601, 0.8434], ["N", 0.6204, 0.6469, 0.9794], ["O", 0.6636, 0.6451, 0.8914], ["Al", 0.6692, 0.5513, 0.5095], ["Al", 0.0161, 0.2556, 0.5876], ["Al", 0.7769, 0.7249, 0.6435], ["O", 0.5799, 0.4153, 0.6167], ["Nd", 0.8438, 0.1004, 0.7545], ["O", 0.1951, 0.2866, 0.4855], ["Al", 0.9137, 0.3988, 0.5137], ["O", 0.5743, 0.1978, 0.8349], ["N", 0.7891, 0.5631, 0.6672], ["Nd", 0.1598, 0.4164, 0.6869], ["N", 0.8419, 0.8997, 0.4541], ["O", 0.6438, 0.7548, 0.8042], ["Al", 0.8927, 0.9682, 0.8552], ["Al", 0.484, 0.4311, 0.8303], ["O", 0.1926, 0.7784, 0.9178], ["Al", 0.3624, 0.6756, 0.8468], ["O", 0.1441, 0.8925, 0.5743], ["O", 0.4406, 0.1002, 0.7702], ["Al", 0.0205, 0.8118, 0.904], ["O", 0.6463, 0.8865, 0.8657], ["Al", 0.1062, 0.0877, 0.6683], ["O", 0.0462, 0.9657, 0.8748], ["O", 0.9764, 0.8132, 0.9571], ["O", 0.5529, 0.1018, 0.5576], ["N", 0.7746, 0.8671, 0.6708], ["O", 0.7599, 0.4274, 0.5266], ["N", 0.3484, 0.8905, 0.4473], ["Al", 0.993, 0.6161, 0.8384], ["O", 0.0294, 0.6508, 0.89], ["Al", 0.7254, 0.2404, 0.8528], ["O", 0.828, 0.7242, 0.7462], ["O", 0.3077, 0.0954, 0.849], ["N", 0.9827, 0.5467, 0.5385], ["Al", 0.5356, 0.6611, 0.9251], ["O", 0.2606, 0.4934, 0.9412], ["N", 0.8708, 0.2974, 0.6113], ["O", 0.0353, 0.4782, 0.8106], ["O", 0.2089, 0.1552, 0.5445], ["Al", 0.8503, 0.5805, 0.7222], ["Al", 0.3914, 0.3891, 0.9263], ["O", 0.5751, 0.4549, 0.7017], ["O", 0.3363, 0.489, 0.6447], ["Al", 0.1021, 0.1626, 0.5025], ["Al", 0.0573, 0.7956, 0.6103], ["Al", 0.0944, 0.5649, 0.7675], ["N", 0.0909, 0.0113, 0.4778], ["N", 0.906, 0.3831, 0.4559], ["Al", 0.9402, 0.8224, 0.7714], ["Al", 0.2259, 0.8578, 0.6838], ["N", 0.5977, 0.6879, 0.6351], ["O", 0.5504, 0.7341, 0.7208], ["O", 0.8332, 0.6054, 0.8329], ["Al", 0.6634, 0.9733, 0.6924], ["O", 0.7293, 0.3204, 0.9002], ["Al", 0.1994, 0.041, 0.5832], ["Al", 0.7359, 0.0119, 0.4854], ["O", 0.6987, 0.6539, 0.5512], ["O", 0.8698, 0.8218, 0.8758], ["O", 0.7552, 0.173, 0.4793], ["Al", 0.4245, 0.3662, 0.6214], ["Al", 0.8615, 0.6515, 0.5596], ["Al", 0.8159, 0.1774, 0.6537], ["O", 0.377, 0.224, 0.9255], ["Nd", 0.4333, 0.5618, 0.7464], ["O", 0.9347, 0.2812, 0.9644], ["N", 0.0788, 0.1928, 0.8164], ["O", 0.2413, 0.7984, 0.7326], ["O", 0.5128, 0.955, 0.6697], ["Al", 0.8748, 0.4249, 0.6495], ["O", 0.3487, 0.0207, 0.6032], ["Al", 0.6962, 0.3675, 0.7239], ["Al", 0.2552, 0.7721, 0.5568], ["O", 0.3387, 0.7949, 0.8116], ["Al", 0.176, 0.6145, 0.9103], ["N", 0.0796, 0.8874, 0.6578], ["O", 0.5134, 0.4978, 0.9174], ["Al", 0.6256, 0.529, 0.6551], ["Al", 0.9288, 0.9224, 0.68], ["Al", 0.1217, 0.5977, 0.5049], ["Al", 0.2258, 0.9061, 0.4888], ["Al", 0.6775, 0.7841, 0.7525], ["Nd", 0.5047, 0.9286, 0.8138], ["Al", 0.6691, 0.0083, 0.8974], ["O", 0.9766, 0.3792, 0.8854], ["O", 0.1393, 0.2165, 0.7022], ["O", 0.4491, 0.5779, 0.8161], ["N", 0.675, 0.635, 0.4581], ["O", 0.6724, 0.2477, 0.7579], ["Al", 0.4435, 0.0944, 0.9455], ["Al", 0.6672, 0.4802, 0.8986], ["Al", 0.447, 0.9857, 0.5606], ["O", 0.1213, 0.1278, 0.9836], ["Al", 0.7759, 0.4697, 0.811], ["O", 0.3822, 0.3754, 0.5655], ["Al", 0.6753, 0.0013, 0.576], ["O", 0.4251, 0.3685, 0.9826], ["Al", 0.7293, 0.745, 0.8542], ["O", 0.2417, 0.5001, 0.5206], ["O", 0.723, 0.115, 0.6939], ["O", 0.1314, 0.3712, 0.5807], ["Al", 0.3966, 0.0705, 0.6537], ["N", 0.061, 0.7175, 0.7934], ["O", 0.1856, 0.7481, 0.5057], ["N", 0.9024, 0.7343, 0.6036], ["O", 0.7716, 0.9794, 0.5359], ["O", 0.0785, 0.5673, 0.4548], ["N", 0.3358, 0.977, 0.9564], ["O", 0.8363, 0.3172, 0.8199], ["O", 0.409, 0.2275, 0.6469], ["O", 0.4043, 0.3511, 0.8675], ["O", 0.7823, 0.4864, 0.944], ["O", 0.1178, 0.6277, 0.9794], ["O", 0.3471, 0.7602, 0.6572], ["N", 0.1692, 0.6658, 0.5968], ["Al", 0.5337, 0.2217, 0.7809], ["O", 0.2479, 0.5872, 0.8639], ["O", 0.985, 0.2529, 0.5304], ["O", 0.9425, 0.0888, 0.6743], ["Al", 0.5051, 0.7877, 0.6703], ["O", 0.5788, 0.9866, 0.4729], ["O", 0.4312, 0.7524, 0.89], ["Al", 0.2009, 0.8193, 0.7843], ["O", 0.2641, 0.0213, 0.682], ["O", 0.7215, 0.9886, 0.9476], ["Al", 0.5627, 0.7198, 0.5802], ["O", 0.3319, 0.9127, 0.5317], ["O", 0.7283, 0.1053, 0.6124], ["O", 0.4612, 0.3639, 0.7805], ["O", 0.8726, 0.9381, 0.8028], ["Al", 0.8726, 0.3612, 0.924], ["O", 0.964, 0.9316, 0.733], ["O", 0.1698, 0.9705, 0.7959], ["O", 0.4295, 0.7444, 0.9637], ["N", 0.5129, 0.507, 0.4958], ["O", 0.5217, 0.0694, 0.8981], ["Al", 0.0028, 0.329, 0.8348], ["O", 0.6627, 0.9436, 0.7483]]}, "definitions": "The barrier for holes is the channel's valence edge less the insulator's, and that for electrons is the insulator's conduction edge less the channel's. By our own rule, the glass's valence edge passes over one filled level for every 20 anions, which in oxides usually puts it 0.2 to 0.7 eV under the highest, and with nitrogen can put it further. Its conduction edge passes over up to as many empty levels that are spread over fewer than ten atoms.", "run_times": ["r²SCAN and HSE06 on the channel's crystal in our DFT code (8 atoms): 40 s on 16 vCPUs (AMD EPYC).", "melt, quench and vibrations of the glass with PET-MAD, 6 runs (123 atoms): 3,201 to 4,872 s each on 4 vCPUs (AMD EPYC).", "r²SCAN relaxation of the glass in our DFT code, 6 runs (123 atoms): 141 to 257 s each on 16 vCPUs (AMD EPYC, Intel Xeon).", "levels of the glass in our DFT code, once with HSE06 and twice with dielectric-dependent PBE0, 6 runs (123 atoms): 137 to 252 s each on 16 vCPUs (AMD EPYC, Intel Xeon).", "melt and quench of the insulator on the channel with PET-MAD, 10 runs (247 atoms): 1,049 to 2,420 s each on 16 vCPUs (AMD EPYC).", "r²SCAN relaxation of the stack in our DFT code, 10 runs (247 atoms): 175 to 553 s each on 16 vCPUs (AMD EPYC, Intel Xeon)."]}